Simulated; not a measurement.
{"formula": "Tc", "space_group": "P6_3/mmc", "property": "relaxed structure and ground state", "method": {"name": "rev-vdW-DF2", "program": "VASP 6.6.1", "in_general": "The crystal is relaxed with density functional theory in VASP, a plane-wave PAW code, using rev-vdW-DF2, a nonlocal van der Waals functional, with spin. DFT starts from a learned potential's guess (PET-MAD or PET-OMat) where that lies near the starting structure, and from the starting structure too where the guess goes far. A few collinear magnetic orders are tried wherever a moment survives, and the relaxation keeps the starting symmetry unless such an order lowers it. All this is at 0 K, for perfectly ordered crystals, without zero-point energy, spin–orbit coupling or a Hubbard U. VASP gives the energies, forces and stresses, and our own optimiser moves the atoms and the cell, with the stress corrected for the finite cutoff."}, "notes": ["Technetium has no stable isotope, so this crystal is radioactive."], "structure": {"cell": {"a": 2.74, "c": 4.384}, "sites": [["Tc", "2c", "1/3", "2/3", 0.25]], "relaxed_in": "rev-vdW-DF2", "starting_structure": "a measured one from the Crystallography Open Database", "before_relaxation": {"space_group": "P6_3/mmc", "cell": {"a": 2.74, "c": 4.398}, "sites": [["Tc", "2c", "1/3", "2/3", 0.25]]}}, "values": {"volume_Å3_per_atom": 14.26, "density_g_per_cm3": 11.4, "formation_energy_eV_per_atom": 0.0, "band_gap_eV": 0.0, "magnetic_order": "none"}, "measured": ["Measured at an unlisted temperature: a = 2.740 Å and c = 4.398 Å (Trzebiatowski and Rudzinski, Journal of the Less-Common Metals 6, 244, 1964; COD 1541062). The relaxed volume is 0.3% smaller."], "notes_on_the_results": {"notes": ["Relaxed Tc: space group P6_3/mmc, 2 atoms in the primitive cell, 14.26 Å³ per atom, 11.40 g/cm³", "Neighbours: Tc has 12 Tc (6 at 2.70 and 6 at 2.74 Å) [anticuboctahedron].", "Formation energy: 0.000 eV per atom, from hcp Tc (space group P6_3/mmc).", "Magnetism: no moments. No lower state came from starting with parallel or opposed spins.", "Band gap (rev-vdW-DF2): none, so it is a metal. The density of states at the Fermi level, averaged over about 0.1 eV, is 0.95 per eV per atom."]}, "run_times": {"this_calculation": ["VASP, rev-vdW-DF2 single point, 6 runs (light settings): from 14 s (2 atoms, 1,764 k-points) to 73 s (4 atoms, 882 k-points, spin-polarised) on 16 vCPUs, summing to 3.8 min.", "The learned potential PET-OMat, finite-difference Hessian to precondition DFT's relaxation, 2 runs (2 atoms): 7 to 11 s each on 4 vCPUs (AMD EPYC).", "VASP, rev-vdW-DF2 relaxation, 2 runs (2 atoms): 68 s (2,025 k-points, 4 steps) and 71 s (4,332 k-points, 3 steps) on 16 vCPUs.", "VASP, rev-vdW-DF2 single point with band energies (2 atoms, 1,764 k-points, bands at 300 k-points): 32 s on 16 vCPUs (AMD EPYC).", "Together these used 1.8 vCPU-hours."]}}